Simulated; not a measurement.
{"formula": "KPdNpSe3", "space_group": "Cmcm", "property": "relaxed structure and formation energy", "method": {"name": "r²SCAN+rVV10", "program": "dft", "known_error": "On compounds of Pa to Cm in our tests, with or without rVV10, it missed over 50 measured formation enthalpies by 0.07 to 0.08 eV per atom and 147 volumes by 2.2% on average."}, "notes": ["A learned potential took the relaxation's first steps, and DFT finished it. No distortion of lower symmetry was looked for, except any that an order of spins or orbitals brings, so the crystal may be unstable against one.", "The values with spin–orbit coupling rest on a further run, with no atom moved and the spins started along c. All the others leave it out. With Pa to Cm we haven't tested the coupling's effect on the formation energy against measurement, and it can differ much between functionals and between programs.", "The hull is built from a list of measured and predicted phases of these elements, in the same method. Most of those were relaxed by a learned potential and then loosely by DFT, which in a few left the potential's cell as it was.", "In our tests the cohesive energies of 22 transition metals missed by 0.4 eV per atom on average, and a compound carries its elements' errors in proportion.", "In our tests the cohesive energies of Th to Cm missed by up to 1 eV per atom.", "The states at the Fermi level are averaged over about 0.1 eV.", "A label such as Se1 counts that element's sites, in the structure's order.", "The formation energy is relative to bcc K, fcc Pd (ferromagnetic in r²SCAN+rVV10, unlike the real metal; the moments lower that metal by about 10 meV per Pd atom), α-Np and trigonal Se.", "Our list of phases has no other structure of this formula, so none was compared.", "A partly filled 5f shell has several states in r²SCAN, and a calculation can end in one that is up to 0.1 eV per atom above the lowest, with another gap and another ranking of the magnetic orders.", "The moments on neptunium are the spins alone, without the orbital moment, which opposes the spin and is usually as large or larger. The real moments on neptunium, and their order, may be quite different, or they may vanish.", "Neptunium has no stable isotope, so this crystal is radioactive.", "r²SCAN puts the filled 5f levels of neptunium too high and the empty ones too low, which can close a gap.", "r²SCAN+rVV10 can give a metal moments that are too large, or that the real one lacks, and can choose the wrong order."], "caution": "Some of these results are doubtful; see the notes after them.", "values": {"formation_energy_eV_per_atom": -1.274, "energy_above_hull_meV_per_atom": 57, "cohesive_energy_eV_per_atom": 4.34, "band_gap_eV": 0.0, "states_at_fermi_level_per_eV_per_atom": 0.42, "unenhanced_sommerfeld_coefficient_mJ_per_K2_per_mol_of_atoms": 0.99, "density_g_per_cm3": 6.64, "volume_Å3_per_atom": 25.81, "magnetic_order": "antiferromagnetic", "kind_of_order_is_decided_in_this_method": false, "net_moment_μB_per_formula_unit": 0.0, "formation_energy_with_spin_orbit_eV_per_atom": -1.261, "band_gap_with_spin_orbit_eV": 0.0, "states_at_fermi_level_with_spin_orbit_per_eV_per_atom": 0.55, "dimensions_of_bonding": 3, "is_polar": false, "nearest_neighbours_Å": {"Pd–Se": 2.52, "Np–Se": 2.82, "K–Se": 3.3}, "neighbours": {"K": "8 Se (2 at 3.30, 4 at 3.39 and 2 at 3.60 Å)", "Pd": "4 Se (2 at 2.52 and 2 at 2.53 Å) and 4 Np at 3.38 Å [PdSe₄ tetrahedron]", "Np": "6 Se (2 at 2.82 and 4 at 2.85 Å) and 4 Pd at 3.38 Å [NpSe₆ octahedron]", "Se1": "2 Pd at 2.52 Å (107° apart), 2 Np at 2.82 Å and 2 K at 3.30 Å", "Se2": "1 Pd at 2.53 Å, 2 Np at 2.85 Å and 3 K (2 at 3.39 and 1 at 3.60 Å)"}, "shortest_distances_of_other_pairs_Å": {"K–Pd": 3.71}, "lowest_mixture_of_other_formulas": [{"formula": "KNpSe2", "space_group": "R-3m", "share_of_atoms": 0.667, "formation_energy_eV_per_atom": -1.807, "structure_is_from": "Alexandria"}, {"formula": "PdSe", "space_group": "P4_2/m", "share_of_atoms": 0.333, "formation_energy_eV_per_atom": -0.378, "structure_is_from": "the Materials Project"}], "energy_above_that_mixture_meV_per_atom": 57}, "structure": {"cell": {"a": 4.051, "b": 14.422, "c": 10.603}, "sites": [["K", "4c", 0, 0.2526, 0.25], ["Pd", "4c", 0, 0.5367, 0.25], ["Np", "4a", 0, 0, 0], ["Se", "4c", 0, 0.933, 0.25], ["Se", "8f", 0, 0.3665, 0.5516]], "relaxed_in": "r²SCAN+rVV10", "before_relaxation": {"source": "a calculated one from the Alexandria database", "space_group": "Cmcm", "cell": {"a": 4.099, "b": 14.799, "c": 10.588}, "sites": [["K", "4c", 0, 0.25, 0.25], ["Pd", "4c", 0, 0.5357, 0.25], ["Np", "4a", 0, 0, 0], ["Se", "4c", 0, 0.9342, 0.25], ["Se", "8f", 0, 0.3731, 0.5466]]}}, "notes_on_the_results": {"notes": ["Through its 4 Se, Pd shares edges with 4 Np, and corners with 2 Pd (Pd–Se–Pd 107°). Through its 6 Se, Np shares edges with 4 Pd and 2 Np, and corners with 2 Np (Np–Se–Np 140°). That count leaves out K.", "The magnetic order is undecided, since the lowest states are too close to rank with confidence."]}, "run_times": {"relaxation_and_ground_state": ["The learned potential PET-OMat, first guess at the structure, which DFT may not use (12 atoms): 10 s on 4 vCPUs (AMD EPYC).", "r²SCAN+rVV10 single point (12 atoms, 48 k-points, spin-polarised): 9.8 min on 4 vCPUs (Intel Xeon).", "r²SCAN+rVV10 single point, 12 runs (spin-polarised): from 82 s (12 atoms, 192 k-points, light settings) to 29 min (24 atoms, 96 k-points, light settings) on 16 vCPUs, summing to 95 min.", "r²SCAN+rVV10 single point (24 atoms, 144 k-points, spin-polarised): 11 min on 32 vCPUs (Intel Xeon).", "r²SCAN+rVV10 relaxation (12 atoms, 144 k-points, spin-polarised, 7 steps): 3.9 min on 16 vCPUs (AMD EPYC).", "r²SCAN+rVV10 single point with band energies (24 atoms, 144 k-points, bands at 99 k-points, spin-polarised): 14 min on 32 vCPUs (Intel Xeon).", "r²SCAN+rVV10 single point with density of states (24 atoms, 32 k-points, 256-point k-mesh for the density of states, spin-polarised): 4.2 min on 16 vCPUs (Intel Xeon).", "r²SCAN+rVV10+SOC single point with density of states, with its SCF unconverged (24 atoms, 32 k-points, 256-point k-mesh for the density of states): 57 min on 16 vCPUs (Intel Xeon).", "r²SCAN+rVV10+SOC single point with density of states (24 atoms, 32 k-points, 256-point k-mesh for the density of states): 50 min on 32 vCPUs (Intel Xeon).", "Together these used 84 vCPU-hours."]}}